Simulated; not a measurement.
{"formula": "BaCaLa2Pt", "space_group": "P4/mmm", "property": "Bader charges", "method": {"name": "r²SCAN, with Bader's analysis of the density", "program": "our DFT code", "known_error": "In our tests on over 100 crystals, our DFT code's and VASP's mean charges of an element differed by 0.01 e in the median, and by about 0.3 e at most, in perchlorates, where our DFT code's match a calculation with all the electrons."}, "notes": ["A Bader charge is not an oxidation state: in a salt it's usually smaller, and in an alloy it also counts how the atoms share the space.", "Our own script averages the atoms' charges, and gives any maximum of the density on a bond between two like atoms of a non-metal or metalloid to those atoms.", "Electrons between the atoms, as in an electride, count as an atom's unless the density has a maximum there.", "The values leave out spin–orbit coupling."], "values": {"mean_charges_e": {"Ba": 0.58, "Ca": 1.21, "La": 0.41, "Pt": -2.62}, "mean_basin_volumes_Å3": {"Ba": 42.7, "Ca": 19.9, "La": 44.8, "Pt": 47.5}}, "structure": {"cell": {"a": 5.776, "c": 5.988}, "sites": [["Ba", "1a", 0, 0, 0], ["Ca", "1c", 0.5, 0.5, 0], ["La", "2e", 0, 0.5, 0.5], ["Pt", "1d", 0.5, 0.5, 0.5]], "relaxed_in": "r²SCAN", "starting_structure": "a calculated one from the Alexandria database"}, "ground_state": {"method": "r²SCAN", "program": "our DFT code", "energy_above_hull_meV_per_atom": 83, "magnetic_order": "none"}, "run_times": {"this_property": ["Our DFT code, r²SCAN single point with Bader charges (5 atoms, 432 k-points): 11 s on 4 vCPUs (AMD EPYC)."]}}